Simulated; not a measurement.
{"material": "amorphous SiO₂/largely crystalline HfO₂ with an oxide layer of 75% Sr and 25% Mo", "family": "dipole layers between amorphous silica and largely crystalline hafnia", "design": {"dopant": "Sr", "codopant": "Mo", "share": 25}, "added_cations_1e14_per_cm2": {"Mo": 1.81, "Sr": 5.44}, "method": "Learned potentials made this structure. NEP89 quenched the two films, and PET-MAD relaxed them, and then, with every mass set to 25 u, melted the middle of the stack at 5000 K, held it at 3200 K for 4.5 ps, cooled it to 1400 K in 9 ps and then to 100 K, and relaxed it. r²SCAN at 500 eV (PAW, Γ point, dipole correction) then relaxed it for up to 12 steps, towards 0.12 eV/Å. Atoms tagged 0 stayed where the potentials put them, and those tagged 2 moved as one body. The undoped stacks' and crystalline oxides' values were calculated beforehand in the DFT code, with the same PAW files. A threshold shift is the vacuum step of a blank, which is the same stack with a layer of HfO₂, less this stack's.", "check_against_measurements": "This method missed its check: for six elements, differences between mean shifts were 0.32 V off, where 0.25 was allowed and predicting no change gives 0.44. That supports a large change's direction, and not its size. The other quantities are unchecked. No measured shift was compared for Mo. Measured with Sr alone, in other stacks: the most negative of five caps of unknown dose (Kirsch et al., Applied Physics Letters, 2008), whose shifts were 0.25 to 0.6 V in size (Sivasubramani et al., VLSI Symposium 2007).", "limits": "There is no silicon channel, gate metal or fixed charge, and the layer was put at the interface by hand. The potentials have no explicit long-range electrostatics. PET-MAD's energies favour large dipoles more than r²SCAN's do, so it probably exaggerates differences between layers. The slab's free faces can set its gap. The melt's height is fixed by an assumed volume for each oxide, which the added thickness mostly repeats.", "note": "This is one small glass. Its step scatters from glass to glass by 0.6 to 1.2 V, depending on the layer, so only the mean of many is a prediction. A state's shares are as the DFT code divides it among the atoms, and another division would give other shares.", "zero_of_the_shifts": "The blank only adds HfO₂ to HfO₂, which should shift nothing, yet its vacuum step lies 0.26 ± 0.05 V from that of the stack with no layer, for an unknown cause. So the zero of these shifts is unsure by about that much, and those from the blank were mostly more negative than the measured ones.", "threshold_shift_of_all_cells_V": {"mean": -0.851, "standard_error": 0.081, "cells": 127, "mean_from_the_stack_with_no_layer": -0.588}, "r2SCAN": {"vacuum_step_hafnia_less_silica_eV": -0.325, "slab_gap_eV": 2.495, "highest_filled_state_shares": {"O": 0.93, "Si": 0.0, "Hf": 0.06, "Sr": 0.0, "Mo": 0.0}, "lowest_empty_state_shares": {"O": 0.42, "Si": 0.01, "Hf": 0.0, "Sr": 0.01, "Mo": 0.56}, "threshold_shift_V": -1.466, "largest_force_left_eV_per_angstrom": 0.56, "dopants": {"Mo": {"effective_coordination_number": 3.8, "oxygen_bond_angstrom": 1.778, "share_of_its_oxygens_on_Si": 0.12, "share_of_its_oxygens_on_Hf": 0.25}, "Sr": {"effective_coordination_number": 5.28, "oxygen_bond_angstrom": 2.538, "share_of_its_oxygens_on_Si": 0.19, "share_of_its_oxygens_on_Hf": 0.62}}, "Si_O_Si_bridges": 46, "oxygens_on_one_Si": 4, "O_O_bonds": 0}, "structure_from_the_learned_potentials": {"cell_angstrom": [10.5, 10.5, 30.0], "elements": "O O Si O Si O Si O O O O Si O Si O O Si O O O O O O Si O O O O Si O O O Si Si Si O O Si O O Si O Si O O Si Si O O Si O Si Si O Si Si O O O O O O O O O O O Si O O Si Si Hf O O Hf O Hf Hf O O O O O O Hf O Hf O O O O O Hf Hf O Hf Hf O O Hf Hf O O Hf Hf Hf O O Hf O Hf O O O O O O Hf Hf O O O Hf O Hf O O O O O O O O O O O O Hf O O O Hf Hf Sr O Sr Sr O O O O O O Sr Mo O O O O O Sr Mo Sr", "tags": "11100011000100101010111111001111011110100100110001010000101110011011010122222211221222221121222212211121121121211122221212121121112111112112112111111111111111111111", "positions_angstrom": [[7.037, 2.42, 10.613], [3.645, 5.392, 10.287], [0.722, 6.261, 10.97], [10.055, 2.446, 9.205], [4.059, 4.326, 6.255], [10.076, 6.903, 8.047], [3.42, 6.372, 11.583], [8.164, 1.189, 12.657], [9.13, 8.247, 6.168], [6.52, 6.773, 8.01], [8.006, 0.011, 6.1], [4.606, 9.164, 10.954], [5.602, 4.932, 6.189], [1.937, 6.441, 5.947], [1.284, 7.406, 9.974], [5.473, 0.71, 6.837], [7.528, 4.881, 11.795], [7.048, 4.171, 8.242], [7.594, 6.386, 12.359], [9.766, 10.467, 7.953], [8.929, 0.281, 10.35], [5.465, 8.244, 9.947], [3.95, 0.042, 10.316], [2.913, 1.195, 9.706], [4.983, 3.167, 9.317], [9.956, 6.905, 11.689], [3.003, 5.303, 5.409], [2.064, 6.485, 7.572], [8.952, 10.484, 11.923], [8.825, 4.347, 10.955], [2.734, 2.852, 10.023], [4.198, 5.926, 12.972], [3.913, 1.186, 6.681], [8.476, 7.533, 11.613], [6.463, 3.626, 9.645], [5.552, 9.584, 12.189], [1.881, 6.114, 12.083], [9.46, 9.825, 6.463], [6.37, 4.902, 10.665], [7.665, 1.368, 8.294], [1.809, 9.397, 6.204], [8.033, 7.674, 10.054], [6.841, 5.403, 7.186], [6.835, 9.361, 8.213], [8.442, 8.998, 12.284], [10.148, 3.551, 10.44], [6.793, 7.977, 9.069], [0.389, 10.054, 5.679], [3.007, 0.001, 5.972], [5.49, 0.032, 13.539], [3.948, 2.685, 5.963], [3.629, 4.053, 9.312], [1.074, 7.456, 8.407], [0.328, 6.162, 5.642], [9.141, 1.09, 8.969], [9.542, 6.713, 6.52], [2.177, 1.347, 12.79], [3.537, 4.511, 7.736], [1.471, 0.711, 10.293], [5.597, 1.61, 12.808], [0.591, 4.853, 10.147], [3.166, 1.264, 8.127], [1.465, 8.93, 7.767], [0.167, 2.659, 11.678], [3.541, 8.0, 11.449], [2.218, 7.992, 5.442], [0.009, 0.091, 12.395], [6.988, 2.212, 12.239], [8.254, 5.712, 6.407], [4.026, 10.433, 14.21], [6.946, 0.243, 7.343], [1.004, 1.269, 11.759], [9.9, 8.744, 24.154], [2.896, 2.247, 22.585], [8.145, 4.651, 24.58], [8.149, 0.836, 23.065], [9.894, 2.249, 22.582], [4.647, 0.836, 23.068], [6.109, 4.2, 20.716], [9.905, 9.147, 19.44], [2.897, 7.494, 22.568], [1.148, 9.888, 24.586], [3.202, 1.794, 19.035], [8.151, 9.893, 24.586], [9.898, 4.967, 22.766], [6.399, 8.745, 24.158], [6.397, 10.221, 22.776], [1.15, 6.082, 23.048], [2.14, 4.671, 14.576], [6.498, 0.247, 18.177], [4.645, 9.892, 24.591], [2.191, 6.508, 18.23], [9.903, 7.495, 22.566], [2.899, 3.5, 24.167], [6.398, 3.503, 24.162], [8.146, 2.207, 24.538], [2.656, 2.816, 20.62], [9.896, 3.501, 24.164], [9.9, 10.221, 22.77], [8.183, 4.056, 20.542], [2.893, 10.151, 19.961], [8.283, 5.491, 18.856], [4.65, 2.205, 24.542], [4.462, 3.407, 21.19], [6.268, 7.591, 20.16], [1.148, 0.836, 23.064], [9.4, 2.51, 20.079], [1.155, 6.138, 20.917], [1.148, 7.446, 24.524], [10.211, 7.562, 20.504], [1.148, 4.645, 24.582], [1.024, 4.776, 18.668], [0.719, 3.434, 20.242], [2.716, 10.06, 17.939], [6.398, 4.968, 22.76], [8.151, 7.452, 24.52], [6.393, 2.247, 22.581], [2.9, 4.965, 22.768], [2.981, 6.786, 20.077], [8.149, 6.085, 23.046], [8.913, 7.178, 14.746], [4.65, 4.649, 24.582], [10.114, 6.434, 18.774], [2.898, 8.743, 24.156], [1.539, 0.884, 20.879], [8.27, 9.722, 18.515], [1.144, 2.202, 24.539], [6.201, 2.729, 19.315], [4.821, 6.117, 20.983], [8.102, 1.179, 20.957], [6.4, 7.498, 22.568], [7.091, 9.389, 20.256], [0.957, 0.664, 15.961], [1.738, 8.485, 20.171], [4.535, 0.49, 20.926], [3.898, 2.021, 16.249], [4.652, 7.452, 24.52], [8.233, 6.657, 20.757], [6.292, 0.888, 20.058], [2.898, 10.22, 22.773], [9.484, 3.889, 18.379], [4.375, 8.346, 19.719], [4.649, 6.084, 23.047], [2.307, 1.489, 17.18], [3.661, 2.61, 13.969], [2.897, 4.583, 19.521], [1.745, 9.81, 14.083], [5.101, 9.871, 16.451], [4.37, 5.515, 15.848], [9.195, 1.167, 18.511], [7.417, 7.672, 18.4], [8.931, 8.912, 16.759], [7.206, 3.711, 12.898], [6.248, 5.462, 19.117], [9.629, 2.302, 16.492], [3.234, 6.0, 14.64], [6.331, 7.74, 15.689], [1.384, 3.331, 17.301], [2.43, 7.53, 15.067], [8.045, 5.634, 16.802], [6.589, 10.426, 14.654], [4.615, 3.867, 17.778], [7.955, 7.365, 16.151], [0.929, 8.449, 17.457]]}, "structure_after_r2SCAN": {"cell_angstrom": [10.5, 10.5, 30.0], "elements": "O O Si O Si O Si O O O O Si O Si O O Si O O O O O O Si O O O O Si O O O Si Si Si O O Si O O Si O Si O O Si Si O O Si O Si Si O Si Si O O O O O O O O O O O Si O O Si Si Hf O O Hf O Hf Hf O O O O O O Hf O Hf O O O O O Hf Hf O Hf Hf O O Hf Hf O O Hf Hf Hf O O Hf O Hf O O O O O O Hf Hf O O O Hf O Hf O O O O O O O O O O O O Hf O O O Hf Hf Sr O Sr Sr O O O O O O Sr Mo O O O O O Sr Mo Sr", "tags": "11100011000100101010111111001111011110100100110001010000101110011011010122222211221222221121222212211121121121211122221212121121112111112112112111111111111111111111", "positions_angstrom": [[7.044, 2.43, 10.614], [3.666, 5.412, 10.249], [0.765, 6.228, 10.959], [10.055, 2.446, 9.205], [4.059, 4.326, 6.255], [10.076, 6.903, 8.047], [3.44, 6.393, 11.545], [8.288, 1.25, 12.605], [9.13, 8.247, 6.168], [6.52, 6.773, 8.01], [8.006, 0.011, 6.1], [4.604, 9.146, 10.902], [5.602, 4.932, 6.189], [1.937, 6.441, 5.947], [1.322, 7.381, 9.962], [5.473, 0.71, 6.837], [7.591, 4.865, 11.841], [7.048, 4.171, 8.242], [7.698, 6.364, 12.44], [9.766, 10.467, 7.953], [8.998, 0.265, 10.352], [5.416, 8.209, 9.871], [4.01, 0.056, 10.284], [2.942, 1.195, 9.714], [5.006, 3.207, 9.343], [9.986, 6.877, 11.626], [3.003, 5.303, 5.409], [2.064, 6.485, 7.572], [9.038, 10.485, 11.941], [8.909, 4.28, 11.068], [2.752, 2.85, 10.008], [4.348, 5.971, 12.851], [3.913, 1.186, 6.681], [8.517, 7.526, 11.625], [6.488, 3.652, 9.667], [5.602, 9.493, 12.107], [1.926, 6.072, 12.07], [9.46, 9.825, 6.463], [6.477, 4.944, 10.665], [7.665, 1.368, 8.294], [1.809, 9.397, 6.204], [7.998, 7.659, 10.082], [6.841, 5.403, 7.186], [6.835, 9.361, 8.213], [8.518, 8.994, 12.267], [10.216, 3.506, 10.481], [6.793, 7.977, 9.069], [0.389, 10.054, 5.679], [3.007, 0.001, 5.972], [5.646, -0.121, 13.494], [3.948, 2.685, 5.963], [3.637, 4.06, 9.314], [1.074, 7.456, 8.407], [0.328, 6.162, 5.642], [9.141, 1.09, 8.969], [9.542, 6.713, 6.52], [2.29, 1.274, 12.869], [3.537, 4.511, 7.736], [1.533, 0.682, 10.342], [5.698, 1.489, 12.818], [0.627, 4.82, 10.136], [3.166, 1.264, 8.127], [1.465, 8.93, 7.767], [0.302, 2.619, 11.692], [3.509, 8.02, 11.404], [2.218, 7.992, 5.442], [0.086, 0.062, 12.457], [7.034, 2.191, 12.244], [8.254, 5.712, 6.407], [4.258, 10.3, 14.296], [6.946, 0.243, 7.343], [1.114, 1.212, 11.836], [11.528, 8.678, 24.299], [4.525, 2.181, 22.73], [9.774, 4.585, 24.726], [9.777, 0.771, 23.21], [11.523, 2.183, 22.727], [6.276, 0.771, 23.214], [7.659, 4.343, 20.732], [11.512, 9.318, 19.717], [4.525, 7.429, 22.714], [2.776, 9.823, 24.731], [4.793, 1.786, 19.201], [9.78, 9.827, 24.732], [11.527, 4.902, 22.911], [8.027, 8.68, 24.303], [8.025, 10.156, 22.921], [2.778, 6.016, 23.194], [2.571, 4.597, 14.725], [8.138, 0.409, 18.289], [6.273, 9.826, 24.736], [3.92, 6.524, 18.45], [11.532, 7.429, 22.711], [4.527, 3.434, 24.312], [8.026, 3.438, 24.307], [9.774, 2.141, 24.683], [4.372, 2.838, 20.814], [11.525, 3.435, 24.309], [11.528, 10.156, 22.915], [9.698, 4.12, 20.668], [4.498, 10.197, 20.115], [9.913, 5.698, 19.012], [6.278, 2.139, 24.687], [6.177, 3.379, 21.451], [7.922, 7.718, 20.318], [2.776, 0.77, 23.209], [11.04, 2.625, 20.323], [2.768, 6.139, 21.046], [2.776, 7.38, 24.669], [11.865, 7.693, 20.699], [2.777, 4.579, 24.727], [2.665, 4.907, 19.052], [2.404, 3.447, 20.521], [4.158, 10.109, 18.076], [8.026, 4.902, 22.906], [9.779, 7.387, 24.665], [8.022, 2.182, 22.727], [4.528, 4.899, 22.913], [4.656, 6.842, 20.323], [9.777, 6.02, 23.192], [10.326, 7.683, 14.813], [6.278, 4.583, 24.728], [11.793, 6.606, 18.972], [4.526, 8.678, 24.302], [3.161, 0.865, 21.05], [9.947, 9.961, 18.74], [2.772, 2.136, 24.684], [7.627, 2.918, 19.293], [6.479, 6.155, 21.126], [9.684, 1.237, 21.008], [8.028, 7.432, 22.713], [8.617, 9.538, 20.359], [2.342, 1.234, 16.019], [3.349, 8.508, 20.366], [6.144, 0.526, 21.062], [5.247, 1.983, 16.36], [6.28, 7.386, 24.665], [9.861, 6.736, 20.896], [7.833, 1.107, 20.144], [4.526, 10.154, 22.918], [11.192, 4.115, 18.692], [5.978, 8.41, 19.891], [6.277, 6.018, 23.192], [3.737, 1.553, 17.427], [3.854, 2.335, 14.266], [4.607, 4.634, 19.797], [1.92, 9.829, 14.39], [6.472, 10.069, 16.662], [5.072, 5.363, 15.596], [10.93, 1.406, 18.666], [9.207, 7.839, 18.589], [10.634, 9.177, 16.928], [7.174, 3.698, 12.906], [7.873, 5.686, 19.154], [11.202, 2.852, 16.718], [3.719, 5.9, 14.645], [7.913, 7.977, 16.134], [3.112, 3.522, 17.612], [3.025, 7.407, 15.262], [9.866, 5.896, 16.9], [6.922, 10.183, 14.372], [5.907, 4.106, 17.701], [9.583, 7.647, 16.366], [2.56, 8.36, 17.71]]}, "run_times": ["melt and quench of 2 cells with the learned potential PET-MAD, 64 runs (164 atoms): 2,013 to 4,847 s each on 4 vCPUs (AMD EPYC, Intel Xeon).", "r²SCAN relaxation, 128 runs (164 atoms): 104 to 1,006 s each on 16 vCPUs (AMD EPYC, Intel Xeon).", "HSE06 single point, 4 runs (164 atoms): 482 to 941 s each on 16 vCPUs (AMD EPYC, Intel Xeon)."]}